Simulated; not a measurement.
{"formula": "Ba2LaFe2O7", "space_group": "I4/mmm", "property": "orbital make-up of the electronic states", "method": {"name": "r²SCAN+U (U = 2.5 eV on Fe), with Löwdin's projections of the states", "program": "our DFT code", "known_error": "In our tests on eleven compounds of Cr to Ni, VASP's U, which acts on other orbitals than our DFT code's, gave the d states 1 to 9 points more of the valence edge, in one made the lowest empty state another band's, and moved the d states' centre up by up to 0.4 eV and the anion's p down by up to 0.6 in the five where those were compared, while another choice of orbitals often changes a share by 10 to 60% of itself."}, "notes": ["Our DFT code projects the states on free atoms' orbitals, made orthogonal by Löwdin's method, and our own script averages over energy, so counts and shares are approximate.", "A shell's centre is the mean energy of the middle 80% of its filled states, over all its element's atoms, and its marks are the means around their 10% and 90% points. Its count includes its share of the bonds, so a formally empty shell has one too.", "What a shell has below the lowest energy that is counted, as in the 2s bands of N, O and F, is left out, so its count can be short.", "Energies are from the Fermi level, and states are counted down to −12 eV, or −17 for Ba 5p. A shell may have gaps between its marks, so its centre is a mean and needn't be a level. Weight in a distant band can pull a mark far out, and the centre too.", "The U lowers the filled states of the shell that it acts on and raises the empty ones, so these figures depend on its size.", "Densities of states are of both spins, and are converged to about 5%, except beside narrow peaks and in dips. Those at the Fermi level are averaged over about 0.1 eV, so beside a steep edge they take in its tail.", "The rest of the states lies in shells that aren't named, such as most elements' outer s, or in no orbital, as between the atoms. Most metals' empty p shells aren't projected on, so their neighbours' counts and shares take in part of that weight.", "The empty d shell of Ba is projected on for the shares, and not for the counts.", "The d shells of Ba and La are wide enough to take in part of the neighbours' states, so their weight in the filled states and at the Fermi level can be too high.", "The f shell of La is empty in the free atom, so its count is mixed in from other states, and its weight in the filled states and at the Fermi level depends much on the projection.", "These states are calculated without spin–orbit coupling, which would split Ba 5p.", "The remaining notes are on the crystal's structure and ground state.", "r²SCAN+U can choose the wrong magnetic order, or give one to a crystal that really has none."], "caution": "The crystal's structure or ground state is in some doubt; see the notes after the results.", "structure": {"cell": {"a": 3.963, "c": 20.947}, "sites": [["Ba", "4e", 0, 0, 0.1818], ["La", "2a", 0, 0, 0], ["Fe", "4e", 0, 0, 0.4062], ["O", "2b", 0, 0, 0.5], ["O", "4e", 0, 0, 0.3131], ["O", "8g", 0, 0.5, 0.0862]], "relaxed_in": "r²SCAN+U (U = 2.5 eV on Fe)", "starting_structure": "a guess, made by putting other elements into another crystal's structure, and relaxing or resizing it with learned potentials"}, "values": {"filled_shells": {"Ba 5p": {"electrons_per_atom": 5.9, "centre_eV": -11.63, "lower_mark_eV": -12.0, "upper_mark_eV": -10.5}, "La 5d": {"electrons_per_atom": 1.1, "centre_eV": -3.5, "lower_mark_eV": -6.0, "upper_mark_eV": -2.0}, "La 4f": {"electrons_per_atom": 0.2, "centre_eV": -2.56, "lower_mark_eV": -5.1, "upper_mark_eV": -1.4}, "Fe 3d": {"electrons_per_atom": 5.6, "centre_eV": -6.39, "lower_mark_eV": -7.7, "upper_mark_eV": -2.7}, "O 2p": {"electrons_per_atom": 5.1, "centre_eV": -2.88, "lower_mark_eV": -5.6, "upper_mark_eV": -1.4}}, "states_at_the_fermi_level_per_eV_per_atom": 0.072, "mean_states_per_eV_per_atom_in_ranges_from_the_fermi_level": {"−1.5 to 0 eV": 0.27, "−0.3 to 0 eV": 0.073, "0 to 0.3 eV": 0.077, "0 to 1.5 eV": 0.11}, "shares_at_the_fermi_level_percent": {"O 2p": 73, "Fe 3d": 22, "Ba 5d": 1, "the rest": 4}, "states_at_the_fermi_level_per_eV_per_atom_of_its_element": {"Ba 5d": 0.003, "La 5d": 0.002, "La 4f": 0.002, "Fe 3d": 0.094, "O 2p": 0.09}}, "ground_state": {"method": "r²SCAN+U", "program": "our DFT code", "energy_above_hull_meV_per_atom": 10, "magnetic_order": "ferromagnetic", "kind_of_order_is_decided_in_this_method": false}, "notes_on_the_results": {"notes": ["Within 1.5 eV of the Fermi level the density of states, per eV and atom and averaged over about 0.1 eV, is highest (0.96) at the lower end of that range. Within 1.5 eV of the Fermi level it is lowest (0.018) at +0.90 eV.", "The remaining notes are on the crystal's structure and ground state.", "The magnetic order is undecided, since the lowest states are too close to rank with confidence.", "The electrons with a U may settle in several states, and this is the lowest that a search found in this cell.", "The crystal comes out as a metal with its U, which suits insulators: a U favours moments, and an order of charges or orbitals that would open a gap can be missed."]}, "run_times": {"this_property": ["Our DFT code, r²SCAN+U single point with density of states, 2 runs (12 atoms, 9×9×9 k-mesh, 17×17×17 k-mesh for the density of states, spin-polarised): 75 to 80 s each on 16 vCPUs (AMD EPYC).", "Of these, the runs added for the analysis of the shells (methods run: r²SCAN+U) used 21 vCPU-minutes.", "Of these, the runs added for the analysis of the Fermi level (methods run: r²SCAN+U) used 20 vCPU-minutes.", "A calculation may also rest on runs that weren't added for it."]}}